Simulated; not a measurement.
{"formula": "BaZnOS", "space_group": "Cmcm", "property": "relaxed structure and ground state", "method": {"name": "optB88-vdW", "program": "VASP 6.6.1", "in_general": "The crystal is relaxed with density functional theory in VASP, a plane-wave PAW code, using optB88-vdW, a nonlocal van der Waals functional, with spin. DFT starts from a learned potential's guess (PET-MAD or PET-OMat) where that lies near the starting structure, and from the starting structure too where the guess goes far. A few collinear magnetic orders are tried wherever a moment survives, and the relaxation keeps the starting symmetry unless such an order lowers it. All this is at 0 K, for perfectly ordered crystals, without zero-point energy, spin–orbit coupling or a Hubbard U. VASP gives the energies, forces and stresses, and our own optimiser moves the atoms and the cell, with the stress corrected for the finite cutoff."}, "values": {"volume_Å3_per_atom": 19.6, "density_g_per_cm3": 5.31, "formation_energy_eV_per_atom": -2.013, "band_gap_eV": 2.32, "least_direct_gap_eV": 2.32, "magnetic_order": "none"}, "structure": {"cell": {"a": 3.954, "b": 12.956, "c": 6.123}, "sites": [["Ba", "4c", 0, 0.3936, 0.25], ["Zn", "4c", 0, 0.0994, 0.25], ["O", "4a", 0, 0, 0], ["S", "4c", 0, 0.6953, 0.25]], "relaxed_in": "optB88-vdW", "starting_structure": "a measured one from the Crystallography Open Database", "before_relaxation": {"space_group": "Cmcm", "cell": {"a": 3.962, "b": 12.854, "c": 6.117}, "sites": [["Ba", "4c", 0, 0.3921, 0.25], ["Zn", "4c", 0, 0.0978, 0.25], ["O", "4a", 0, 0, 0], ["S", "4c", 0, 0.6939, 0.25]]}}, "measured": ["Measured at 240 K: a = 3.962 Å, b = 12.854 Å and c = 6.117 Å (Broadley et al., Inorganic Chemistry, 2005; COD 4310117). The relaxed volume is 0.7% larger. In the measured cell, the relaxed fractional coordinates put every atom within 0.03 Å of its measured place."], "notes_on_the_results": {"notes": ["Relaxed BaZnOS: space group Cmcm, 8 atoms in the primitive cell, 19.60 Å³ per atom, 5.31 g/cm³", "Neighbours: Ba has 4 O at 2.86 Å and 4 S (2 at 3.24 and 2 at 3.27 Å) [1 more S at 3.91 Å]. Zn has 2 O at 2.00 Å (100° apart) and 2 S at 2.34 Å [ZnO₂S₂ tetrahedron, angles 100 to 116°]. O has 2 Zn at 2.00 Å (180° apart) and 4 Ba at 2.86 Å. S has 2 Zn at 2.34 Å (116° apart) and 4 Ba (2 at 3.24 and 2 at 3.27 Å). The shortest Ba–Zn distance is 3.32 Å, Ba–Ba 3.95 Å and Zn–Zn 3.95 Å.", "Formation energy: −2.013 eV per atom, from bcc Ba (space group Im-3m), hcp Zn (space group P6_3/mmc), O₂ molecules and orthorhombic S₈ (space group Fddd).", "Magnetism: no moments survive from a start with parallel spins.", "Band gap (optB88-vdW): 2.32 eV, direct, at Γ."]}, "run_times": {"this_calculation": ["VASP, optB88-vdW single point, 2 runs (8 atoms): 36 s (36 k-points, spin-polarised, light settings) and 67 s (144 k-points) on 16 vCPUs.", "The learned potential PET-OMat, finite-difference Hessian to precondition DFT's relaxation (8 atoms): 10 s on 4 vCPUs (AMD EPYC).", "VASP, optB88-vdW relaxation (8 atoms, 36 k-points, 3 steps): 73 s on 16 vCPUs (AMD EPYC).", "VASP, optB88-vdW single point with band energies (8 atoms, 60 k-points, bands at 87 k-points): 76 s on 16 vCPUs (Intel Xeon).", "Together these used 68 vCPU-minutes."]}}